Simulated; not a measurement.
{"reaction": "Cd(NEtMe)2 → Cd(NEtMe) + NEtMe", "what": "Loss of NEtMe from bis(ethylmethylamido)cadmium as a radical, in the gas", "ligands": {"NEtMe": "ethylmethylamido"}, "about": "Each species is calculated as one uncharged molecule in vacuum, in its lowest form found, whatever its form in a real solid, liquid or vapour. Molecules are chosen to fill series, and some have never been made.", "series": ["Loss of NEtMe from M(NEtMe)2 as a radical, in the gas", "Loss of X from CdX2 as a radical, in the gas"], "method": {"program": "The DFT code, in Gaussian basis sets, with all electrons and scalar relativity (X2C).", "structures": "Shapes, conformers and spins were searched with the learned potential OrbMol-v2. The lowest few of each spin were then relaxed in PBE0-D3(BJ), which also gave the harmonic vibrations. That used x2c-TZVPPall on C and H, and the energies' basis on other atoms.", "energies": "Single points on those structures, each with a search for lower electronic states, in x2c-TZVPPall (quadruple zeta from K on) with added diffuse functions, and with no counterpoise correction. Open shells are unrestricted, and so is a singlet where that lowers it. Each species has the spin that is lowest in ωB97M-V, which is the main method. ωB97M(2) is a double hybrid.", "CCSD(T)": "On restricted Hartree–Fock orbitals, in x2c-TZVPPall, plus MP2's change on going to x2c-QZVPPall with added diffuse functions. Hf to Hg instead have cc-pwCVTZ-PP and cc-pwCVQZ-PP, with core potentials. The valence is correlated, with any shells just under it, and the rest is frozen. It isn't extrapolated to a complete basis. Where CCSD(T)'s reference wasn't Hartree–Fock's lowest determinant, both runs of MP2 kept that reference, by maximum overlap. ", "thermal_terms": "An ideal gas at 1 bar, of rigid rotors with PBE0-D3(BJ)'s unscaled harmonic vibrations. The entropy of modes under about 100 cm⁻¹ is damped by Grimme's formula. Only one conformer counts, so entropies and free energies of floppy molecules are rough. All the methods share these terms, and the spin–orbit shift.", "charges_and_bond_orders": "Intrinsic charges and spin populations come from the DFT code's own form of intrinsic atomic orbitals, and bond orders are Wiberg–Mayer indices in similar orbitals.", "spin_orbit_coupling": "Its shift is that of self-consistent two-component PBE0, in a triple-zeta basis with spin–orbit core potentials on heavy atoms. A light degenerate radical has its first-order lowering instead, and a free F, Cl or Br atom has its hydride's shift plus that lowering (an atom's from the DFT code's built-in PBE atom)."}, "check_against_measurements": "This reaction counts as unchecked, as the check had too few cases like it. On 36 measured main-group bond enthalpies (nearly all to H, halogens or alkyls, and none of them to Ga or In), ωB97M-V is off by a mean of 10 kJ/mol (3.1%), and passes the marks that were set beforehand.", "check_of_the_search": "Of 139 random reactions that were searched again, with 2.5 times the effort and other random starts, 0 of 263 species and 2 of 32 saddles came out over 4 kJ/mol lower. The largest fall in a barrier was 41 kJ/mol (13%). The reaction enthalpies moved by a mean of 0.1 kJ/mol (0.04%). That leaves out 1 whose repeat hadn't ended.", "doubts": ["Some of these results are doubtful; see the notes after them."], "products_less_reactants": {"enthalpy_at_298_K_kJ_per_mol": {"ωB97M-V": 232.0, "PBE0-D3(BJ)": 202.8, "r²SCAN-D4": 189.4, "ωB97M(2)": 236.1, "CCSD(T)": 227.6}, "agreement": "The 5 values agree on its sign. They span 47 kJ/mol, or 20% of ωB97M-V's.", "its_parts_kJ_per_mol": {"ωB97M-V electronic energy": 243.2, "spin–orbit shift": 0.4, "PBE0-D3(BJ) zero-point energy": -13.0, "heating to 298 K": 1.4}, "PBE0-D3(BJ)_entropy_at_298_K_J_per_mol_K": 201, "ωB97M-V_Gibbs_energy_at_1_bar_kJ_per_mol": {"298 K": 172, "500 K": 130, "700 K": 87}, "D3(BJ)_dispersion's_part_of_PBE0's_value_kJ_per_mol": 11.8}, "the_broken_bond_in_PBE0-D3(BJ)": {"ligand": "NEtMe", "distances_Å": {"Cd–N": 2.0}, "bond_order": 0.52, "relaxed_force_constant_N_per_m": 245, "ligand's_intrinsic_charge_e": -0.64, "ligand's_Bader_charge_e": -0.5, "electronic_energy_to_part_the_unrelaxed_fragments_kJ_per_mol": 231, "their_relaxation_afterwards_kJ_per_mol": {"the rest": -17, "the ligand": -2}}, "ceilings_on_the_rate": {"method": "A rough ceiling, as no path was searched: the equilibrium constant, times the rate at which the two products would rejoin if every collision of hard spheres 5 Å across did so, and at most kT/h. A barrier to rejoining, a change of spin or the need to line up makes the real rate lower, perhaps by powers of ten. It's the forward rate alone, in the high-pressure limit, so a small molecule at a reactor's pressure can be far slower, and a surface far faster. The rates aren't checked against measurements, and an error of 10 kJ/mol changes one 8-fold at 300 °C. The methods share their entropies, whose error can be tenfold too, and isn't in the spread.", "200 °C": {"log10_of_the_rate_per_s": {"ωB97M-V": -5.2, "PBE0-D3(BJ)": -1.9, "r²SCAN-D4": -0.5, "ωB97M(2)": -5.6, "CCSD(T)": -4.7}, "spread_across_methods_in_powers_of_ten": 5.2, "in_ωB97M-V": {"set_by": "the products' parting", "ΔH_kJ_per_mol": 231, "log10_of_the_prefactor_of_exp(−ΔH/RT)_per_s": 20.3}}, "300 °C": {"log10_of_the_rate_per_s": {"ωB97M-V": -0.7, "PBE0-D3(BJ)": 2.0, "r²SCAN-D4": 3.2, "ωB97M(2)": -1.1, "CCSD(T)": -0.3}, "spread_across_methods_in_powers_of_ten": 4.3, "in_ωB97M-V": {"set_by": "the products' parting", "ΔH_kJ_per_mol": 230, "log10_of_the_prefactor_of_exp(−ΔH/RT)_per_s": 20.3}}, "400 °C": {"log10_of_the_rate_per_s": {"ωB97M-V": 2.5, "PBE0-D3(BJ)": 4.7, "r²SCAN-D4": 5.8, "ωB97M(2)": 2.1, "CCSD(T)": 2.8}, "spread_across_methods_in_powers_of_ten": 3.6, "in_ωB97M-V": {"set_by": "the products' parting", "ΔH_kJ_per_mol": 229, "log10_of_the_prefactor_of_exp(−ΔH/RT)_per_s": 20.2}}}, "species": [{"species": "Cd(NEtMe)2", "name": "bis(ethylmethylamido)cadmium", "formula": "C6H16CdN2", "spin": "singlet", "starts_relaxed": {"by the learned potential": 40, "by DFT, until clearly higher": 3}, "in_PBE0-D3(BJ)": {"bonds_to_the_centre": [{"ligand": "NEtMe", "count": 2, "distances_Å": {"Cd–N": 1.999}, "bond_order": 0.52, "relaxed_force_constant_N_per_m": 238, "ligand's_intrinsic_charge_e": -0.64}], "angles_degrees": {"N–Cd–N": [174]}, "centre's_charge_e": {"intrinsic": 1.28, "Bader": 1.0}, "dipole_moment_D": 0.43, "highest_filled_level_eV": -5.48, "orbital_gap_eV": 4.96, "zero_point_energy_kJ_per_mol": 572.8, "entropy_at_298_K_J_per_mol_K": 492, "strongest_harmonic_infrared_bands_[cm⁻¹,km/mol]": [[2915, 251], [2935, 298], [2950, 227], [2978, 133], [3091, 125]], "atoms_Å": "Cd 0.000 0.000 0.000; C 2.002 2.290 0.794; C 0.730 2.445 1.598; N -0.123 1.291 1.521; C -1.325 1.445 2.294; H 1.786 2.189 -0.276; H 2.561 1.407 1.117; H 2.651 3.160 0.910; H 0.205 3.359 1.266; H 0.998 2.627 2.652; H -1.092 1.623 3.355; H -1.951 2.291 1.962; H -1.943 0.546 2.249; C -0.777 0.163 -3.061; C -0.370 -1.252 -2.716; N 0.299 -1.348 -1.447; C 0.700 -2.696 -1.143; H 0.090 0.829 -3.054; H -1.232 0.213 -4.052; H -1.514 0.550 -2.348; H -1.262 -1.903 -2.758; H 0.304 -1.627 -3.504; H 1.239 -2.744 -0.194; H -0.146 -3.401 -1.079; H 1.378 -3.086 -1.918"}}, {"species": "Cd(NEtMe)", "name": "(ethylmethylamido)cadmium", "formula": "C3H8CdN", "spin": "doublet", "⟨S²⟩_in_ωB97M-V": 0.773, "starts_relaxed": {"by the learned potential": 24, "by DFT, until clearly higher": 1}, "in_PBE0-D3(BJ)": {"bonds_to_the_centre": [{"ligand": "NEtMe", "count": 1, "distances_Å": {"Cd–N": 2.363}, "bond_order": 0.43, "relaxed_force_constant_N_per_m": 3, "ligand's_intrinsic_charge_e": -0.32}], "centre's_charge_e": {"intrinsic": 0.32, "Bader": 0.24}, "centre's_intrinsic_spin_population": 0.31, "dipole_moment_D": 1.17, "highest_filled_level_eV": -5.39, "orbital_gap_eV": 2.73, "zero_point_energy_kJ_per_mol": 282.1, "entropy_at_298_K_J_per_mol_K": 379, "strongest_harmonic_infrared_bands_[cm⁻¹,km/mol]": [[1214, 30], [1365, 66], [1423, 41], [2944, 95], [2963, 168]], "atoms_Å": "Cd 0.000 0.000 0.000; C -3.083 -1.549 -0.309; C -2.748 -0.712 -1.524; N -1.982 0.463 -1.200; C -1.681 1.225 -2.385; H -2.184 -1.994 0.127; H -3.562 -0.938 0.456; H -3.758 -2.365 -0.574; H -3.685 -0.364 -1.991; H -2.259 -1.330 -2.296; H -1.031 2.070 -2.146; H -2.616 1.631 -2.798; H -1.211 0.641 -3.191"}}, {"species": "NEtMe", "name": "ethylmethylaminyl radical", "formula": "C3H8N", "smiles": "CC[N]C", "spin": "doublet", "⟨S²⟩_in_ωB97M-V": 0.754}], "notes_on_the_results": {"doubts": ["The DFT code warned of Cd(NEtMe) in CCSD(T) (reference not lowest), so that method's value is less sure."]}, "run_times": ["search over shapes, conformers and spins, with the learned potential OrbMol-v2, 3 runs (12 to 25 atoms): 22 to 124 s each on 4 vCPUs (AMD EPYC, Intel Xeon).", "PBE0-D3(BJ) relaxations and vibrations, in the DFT code (25 atoms): 644 s on 8 vCPUs (AMD EPYC).", "single points in four functionals, with PBE0's charges and bond orders, in the DFT code (25 atoms): 237 s on 8 vCPUs (AMD EPYC).", "PBE0-D3(BJ) relaxations and vibrations, in the DFT code, 2 runs (12 to 13 atoms): 32 to 294 s each on 4 vCPUs (AMD EPYC).", "single points in four functionals, with PBE0's charges and bond orders, in the DFT code, 2 runs (12 to 13 atoms): 47 to 167 s each on 4 vCPUs (AMD EPYC).", "PBE0 single points without and with spin–orbit coupling, in the DFT code (25 atoms): 28 s on 8 vCPUs (AMD EPYC).", "CCSD(T) in a triple-zeta basis, and MP2 in a quadruple-zeta one, in the DFT code (25 atoms): 33 s on one H200.", "PBE0 single points without and with spin–orbit coupling, in the DFT code, 2 runs (12 to 13 atoms): 33 to 71 s each on 4 vCPUs (AMD EPYC).", "CCSD(T) in a triple-zeta basis, and MP2 in a quadruple-zeta one, in the DFT code, 2 runs (13 atoms): 775 to 815 s each on 16 vCPUs (AMD EPYC).", "CCSD(T) in a triple-zeta basis, and MP2 in a quadruple-zeta one, in the DFT code (12 atoms): 94 s on 8 vCPUs (AMD EPYC).", "PBE0-D3(BJ) single points of the two unrelaxed fragments, in the DFT code (13 atoms): 13 s on 8 vCPUs (Intel Xeon)."]}